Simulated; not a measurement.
{"formula": "CuF3", "space_group": "P6_322", "property": "band gap and magnetic moments under pressure", "method": {"name": "r²SCAN, from cells of slightly less and more volume with the shape and atoms relaxed, at 0 K", "program": "dft", "known_error": "In our tests of r²SCAN on nine mostly stiff crystals without moments, the gap's dE/d ln V was on average 1.0 eV from the measured one and its dE/dP 7 meV per GPa, though a soft crystal's error per GPa can be many times that, and those tests say nothing of a magnet's slopes."}, "notes": ["The remaining notes are on the crystal's structure and ground state.", "r²SCAN can choose the wrong magnetic order, or give one to a crystal that really has none."], "caution": "Some of these results are doubtful; see the notes after them.", "structure": {"cell": {"a": 4.673, "c": 4.417}, "sites": [["Cu", "2c", "1/3", "2/3", 0.25], ["F", "6g", 0.6551, 0, 0]], "relaxed_in": "r²SCAN", "starting_structure": "a guess, made by putting other elements into another crystal's structure, and relaxing or resizing it with learned potentials"}, "values": {"gap_slope_with_pressure_meV_per_GPa": 11.6, "gap_slope_with_log_volume_eV": -1.09, "least_direct_gap_slope_with_log_volume_eV": -0.94, "log_moment_slope_with_log_volume": -0.19, "hydrostatic_bulk_modulus_GPa": 94.0}, "ground_state": {"method": "r²SCAN", "program": "dft", "energy_above_hull_meV_per_atom": 21, "band_gap_eV": 1.62, "magnetic_order": "antiferromagnetic"}, "notes_on_the_results": {"notes": ["With 2% less and more volume (steps of 0.02 in ln V), and the shape and atoms relaxed, in the same magnetic order, the pressure changes by +1.96 and −1.80 GPa, which is a bulk modulus of 94.0 GPa. Each 1% of volume changes a by 0.39% and c by 0.21%.", "The r²SCAN gap changes by +21 meV when squeezed and by −22 meV when stretched, so dE/d ln V is −1.09 eV and dE/dP is 11.6 meV per GPa.", "The least direct gap changes by +18 meV when squeezed and by −19 meV when stretched, so its dE/d ln V is −0.94 eV and its dE/dP is 10.0 meV per GPa.", "The integral of the spin density's size, which is 0.40 μB per atom, changes by +0.37% when squeezed and by −0.38% when stretched, so d ln m/d ln V is −0.19.", "A slope of under 1 eV in the volume is within the method's error, so even its sign is unsure.", "The remaining notes are on the crystal's structure and ground state.", "The crystal lies 21 meV per atom above another structure of this formula, one from our own calculations in space group R-3c.", "Without a U, the gap in r²SCAN of a compound with moments on an open d shell can be several times too narrow."]}, "run_times": {"this_property": ["r²SCAN relaxation in a fixed cell, 5 runs (8 atoms, 576 k-points, spin-polarised): from 10 s (1 step) to 21 s (3 steps) on 16 vCPUs (Intel Xeon), summing to 77 s.", "r²SCAN single point with band energies, 3 runs (8 atoms, 576 k-points, spin-polarised): from 33 s (bands at 55 k-points) to 45 s (bands at 69 k-points) on 4 vCPUs (Intel Xeon), summing to 2.0 min.", "Together these used 29 vCPU-minutes."]}}